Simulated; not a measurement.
{"formula": "SbBO3", "space_group": "Cc", "property": "refractive index and optical absorption", "method": {"name": "r²SCAN+rVV10 by independent particles, moved to HSE06's gap, without excitons, local fields, phonons or spin–orbit coupling", "program": "dft", "known_error": "In our tests on 54 crystals with direct gaps over 1.2 eV, it missed the refractive index measured below the gap by 3% on average, while Abbe numbers were about a quarter too high, and absorption near the edge was often only half the measured."}, "notes": ["Local fields would lower the index and the absorption most for light polarised perpendicular to its layers. In our tests on four layered semiconductors, that index less the one within the layers was 0.2 to 0.6 too high, so a large birefringence may be half the real one, and a small one many times too small or of the wrong sign. If p, d or f levels of Sb form a band edge, spin–orbit coupling mixes them, which can brighten a weak or forbidden transition, though not one that parity forbids, and can shrink the spread between polarisations.", "Coordinates of k are in the reciprocal axes of the conventional cell.", "The remaining notes are on the crystal's structure and ground state.", "The gap in r²SCAN+rVV10 is typically 20 to 30% too narrow, by our tests."], "caution": "Some of these results are doubtful; see the notes after them.", "structure": {"cell": {"a": 4.904, "b": 8.783, "c": 6.389, "beta": 96.12}, "sites": [["Sb", "4a", 0, 0.1587, 0], ["B", "4a", 0.0065, 0.473, 0.8324], ["O", "4a", 0.0665, 0.3219, 0.7949], ["O", "4a", 0.1972, 0.4188, 0.2935], ["O", "4a", 0.2555, 0.0073, 0.894]], "relaxed_in": "r²SCAN+rVV10", "starting_structure": "a calculated one from the Alexandria database"}, "values": {"refractive_index_at_long_wavelengths": 1.89, "electronic_permittivity": 3.58, "refractive_index_at_589_nm": 1.94, "refractive_index_at_589_nm_by_polarisation": {"perpendicular to the ab plane": 1.85, "along a": 1.97, "along b": 1.98}, "birefringence_at_long_wavelengths": 0.117, "birefringence_at_589_nm": 0.131, "abbe_number": 30, "onset_of_direct_absorption_at_1_per_μm_eV": 4.97, "onset_above_band_gap_eV": 0.22, "onset_of_direct_absorption_at_10_per_μm_eV": 5.16, "direct_absorption_at_589_nm_per_μm": 0, "efficiency_of_an_ideal_solar_cell_0.5_μm_thick_by_direct_absorption_percent": 0.0}, "ground_state": {"method": "r²SCAN+rVV10", "program": "dft", "energy_above_hull_meV_per_atom": 93, "magnetic_order": "none"}, "notes_on_the_results": {"notes": ["Every transition is moved up by 0.83 eV, which makes the least direct gap 4.96 eV, as in HSE06. The band gap in HSE06 is 4.76 eV, and without phonons nothing is absorbed between the two.", "The transition across r²SCAN+rVV10's least direct gap, at a point near k = (0.46, 0, 0.07), is weak: its Kane energy 2|p|²/m is 0.64 eV, as a mean over polarisations. The first transition at that point whose mean Kane energy is 1 eV or more lies 0.58 eV higher.", "Some polarisation reaches 1 per μm at 4.96 eV, and at 5.24 eV all of them do, a spread of 0.27 eV. The first polarisation lies along b and the last at 20° from c, 90° apart.", "Up to 12 eV, the mean ε₂, smoothed, has peaks of 4.7 at 6.5 eV and 4.2 at 8.1 eV.", "Spin–orbit coupling, which is left out, narrows the least direct gap by 0.11 eV, and may move the onsets by as much.", "The onsets share the error of HSE06's gap. In our tests on crystals other than halides to which it gave 4 to 6 eV, HSE06 missed 14 measured band gaps by 0.4 eV on average, nearly always too narrow, and 28 edges of absorption by as much, either way.", "The remaining notes are on the crystal's structure and ground state.", "Another structure of this formula, one built by analogy with a form of BiBO₃, in space group P2_1/c, lies 59 meV per atom below the crystal."]}, "run_times": {"this_property": ["HSE06 single point with band energies (10 atoms, 45 k-points, bands at 9 k-points): 19 s on 16 vCPUs (AMD EPYC).", "r²SCAN+rVV10 single point with independent-particle optics, 2 runs (10 atoms, 144 k-points): 32 s (1 k-point for the optics, 18 empty bands) and 4.6 min (31 empty bands) on 4 vCPUs (AMD EPYC).", "Together these used 26 vCPU-minutes."]}}